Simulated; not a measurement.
{"formula": "RbPb2BiCl8", "space_group": "P2/m", "property": "refractive index and optical absorption", "method": {"name": "r²SCAN+rVV10 by independent particles, moved to HSE06's gap, without excitons, local fields, phonons or spin–orbit coupling", "program": "dft", "known_error": "In our tests on 54 crystals with direct gaps over 1.2 eV, it missed the refractive index measured below the gap by 3% on average, while Abbe numbers were about a quarter too high, and absorption near the edge was often only half the measured."}, "notes": ["If p, d or f levels of Pb and Bi form a band edge, spin–orbit coupling mixes them, which can shrink the spread between polarisations.", "The onsets share the error of HSE06's gap. In our tests on ten halides of Tl or Pb, HSE06 without spin–orbit coupling missed the measured gap by 0.3 eV on average, either way.", "If this is a halide perovskite, its gap with the coupling is far too narrow: in our tests by 0.5 eV with germanium, and in static cubic cells by 1.1 to 2.1 with tin and 1.5 with lead.", "Coordinates of k are in the reciprocal axes of the conventional cell.", "The remaining notes are on the crystal's structure and ground state.", "Without spin–orbit coupling, the gap in r²SCAN+rVV10 of a compound of Pb, Bi or Po can be far wider than the real one, as it is in PbTe and Bi₂Te₃.", "With spin–orbit coupling a gap in r²SCAN+rVV10 is usually too narrow, so it needn't be nearer the real one than the gap without."], "caution": "Some of these results are doubtful; see the notes after them.", "structure": {"cell": {"a": 6.619, "b": 8.913, "c": 6.577, "beta": 90.41}, "sites": [["Rb", "1a", 0, 0, 0], ["Pb", "2l", 0.5, 0.2485, 0.5], ["Bi", "1b", 0, 0.5, 0], ["Cl", "2m", 0.2596, 0, 0.6021], ["Cl", "2n", 0.231, 0.5, 0.6549], ["Cl", "4o", 0.2548, 0.2844, 0.1387]], "relaxed_in": "r²SCAN+rVV10", "starting_structure": "a calculated one from the Alexandria database"}, "values": {"refractive_index_at_long_wavelengths": 1.96, "electronic_permittivity": 3.83, "refractive_index_at_589_nm": 2.03, "refractive_index_at_589_nm_by_polarisation": {"at 30° from c": 1.99, "along b": 2.04, "at 31° from a": 2.07}, "birefringence_at_long_wavelengths": 0.07, "birefringence_at_589_nm": 0.082, "abbe_number": 17, "onset_of_direct_absorption_at_1_per_μm_eV": 4.03, "onset_above_band_gap_eV": 0.4, "onset_of_direct_absorption_at_10_per_μm_eV": 4.2, "direct_absorption_at_589_nm_per_μm": 0, "efficiency_of_an_ideal_solar_cell_0.5_μm_thick_by_direct_absorption_percent": 0.0}, "ground_state": {"method": "r²SCAN+rVV10", "program": "dft", "energy_above_hull_meV_per_atom": 77, "magnetic_order": "none"}, "notes_on_the_results": {"notes": ["Every transition is moved up by 0.52 eV, which makes the least direct gap 4.03 eV, as in HSE06. The band gap in HSE06 is 3.63 eV, and without phonons nothing is absorbed between the two.", "The transition across r²SCAN+rVV10's least direct gap, at the zone-boundary point k = (0.5, 0, 0), is allowed: its Kane energy 2|p|²/m is 1.85 eV, as a mean over polarisations.", "Some polarisation reaches 1 per μm at 4.03 eV, and at 4.12 eV all of them do, a spread of 0.09 eV. The first polarisation lies at 22° from c and the last along b, 90° apart.", "Up to 11 eV, the mean ε₂, smoothed by 0.1 eV, has a peak of 6.3 at 5.9 eV.", "Spin–orbit coupling, which is left out, narrows the least direct gap by 0.98 eV, and may move the onsets by as much. A solar cell's efficiency could be far from this one."]}, "run_times": {"this_property": ["HSE06 single point with band energies (12 atoms, 16 k-points, bands at 8 k-points): 11 s on 16 vCPUs (AMD EPYC).", "r²SCAN+rVV10 single point with independent-particle optics (12 atoms, 54 k-points, 122 bands, k·p interpolation between the k-points): 2.1 min on 4 vCPUs (Intel Xeon).", "r²SCAN+rVV10 single point with independent-particle optics (12 atoms, 54 k-points, 1 k-point for the optics, 33 empty bands): 59 s on 4 vCPUs (Intel Xeon).", "Together these used 15 vCPU-minutes."]}}